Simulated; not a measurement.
{"formula": "TiPdGe", "space_group": "Pnma", "property": "phonon-limited electrical resistivity", "method": {"name": "An attempt at harmonic phonons and their coupling to the electrons by linear response in r²SCAN, without spin–orbit coupling, and then at the Boltzmann equation, whose result our own script scales to the converged plasma energy", "program": "dft"}, "notes": ["The DFT code relaxed the crystal again in r²SCAN, where its volume is the same. Linear response gave its harmonic phonons and their coupling to the electrons, on a mesh that stands for a supercell 12 Å wide. The electrons' smearing of 0.4 eV, with which the phonons were calculated, can hide a weak charge-density wave. For the sums over the Fermi surface, the phonons and their coupling were interpolated onto a much denser mesh."], "caution": "Some of these results are doubtful; see the notes after them.", "values": {"resistivity_300K_microohm_cm": null}, "structure": {"cell": {"a": 6.395, "b": 3.844, "c": 7.551}, "sites": [["Ti", "4c", 0.0346, 0.25, 0.1832], ["Pd", "4c", 0.1431, 0.25, 0.5616], ["Ge", "4c", 0.2429, 0.25, 0.876]], "relaxed_in": "r²SCAN", "starting_structure": "a calculated one from the Materials Project"}, "ground_state": {"method": "r²SCAN", "program": "dft", "energy_above_hull_meV_per_atom": 0, "magnetic_order": "none"}, "notes_on_the_results": {"notes": ["No value is given. It is a semimetal or a poor metal, with a plasma energy of 0.7 eV in r²SCAN, whose few carriers depend too much on the functional and the mesh.", "The run's numbers follow all the same. They may be far off.", "By the Boltzmann equation, phonons give a perfect crystal 82.5 μΩ cm at 300 K, as the inverse of its mean conductivity. It is 107 along a, 66.0 along b and 84.1 along c.", "Carriers, in r²SCAN: a plasma energy of 0.71 eV, 0.07 states per eV per atom at the Fermi level, and a root mean square speed of 0.21 × 10⁶ m/s. The plasma energy is a root mean square over directions. It is 0.645 along a, 0.802 along b and 0.672 along c. The density of states is averaged over much less than 0.1 eV, and a mean over that range differs from it.", "Scattering: λ = 0.04, and λ_tr = 0.04 with each collision counted by how much it turns the current. Half of λ_tr comes from phonons under 22.9 meV. The lifetime, by Drude's formula, is 118 fs.", "In μΩ cm, the resistivity is 1207 λ_tr over the square of the plasma energy in eV, times 0.94 for how fully 300 K excites the phonons, and times 0.96 for the rest: the current favours the states that scatter least, and the bands change within kT of the Fermi level. With only the temperature and the phonons' excitation changed, as in Ziman's formula, it rises by 0.377% per K at 300 K, and falls to 10.1 μΩ cm at 77 K, where that formula errs high. Half of the resistivity at 77 K comes from phonons under 18.0 meV.", "The mean free path, weighted by the current, is 22.4 nm. A square wire 8 nm wide along b, the best of three directions at right angles, would have 198 μΩ cm, if its walls scatter every electron diffusely. Wires in other directions may differ: in our two tests on cubic metals, they gave up to 7% more in NiAl, and about twice as much in ReO₃.", "By Drude's formula, the resistivity is scaled from the plasma energy on the Fermi surface's mesh to the converged one. The mean free path isn't scaled, and its change with the mesh isn't given. With an eighth of the points on the mesh for the Fermi surface, the resistivity comes out 2% lower, and changes by up to 4% along single directions, and the wire's differs by 1%. The density of states on the mesh for the Fermi surface is 10% below the converged one, so λ is probably about as much too low. The figure that is given for the states at the Fermi level is the converged one, and not the mesh's. The phonons' own mesh wasn't refined. At q = (0, 0, 0.5), q = (0, 0.5, 0), q = (0, 0.5, 0.5), q = (0.5, 0, 0.5), q = (0.5, 0.5, 0) and q = (0.5, 0.5, 0.5) in the reciprocal axes of the cell that is given, where a distortion would double the primitive cell, the phonons are merely interpolated, so an instability there could be missed.", "The remaining notes are on the crystal's structure and ground state.", "The ground state's bands, in r²SCAN, touch or overlap only slightly, and that functional can close a real gap."], "on_the_method": {"known_error": "In our tests it gave 0.35 to 1.6 times the measured resistivities of 37 compounds, and typically 0.85 times. Those runs had passed the checks that this one failed."}}, "run_times": {"this_property": ["r²SCAN single point, 2 runs (12 atoms): 8 s (54 k-points) and 25 s (480 k-points) on 4 vCPUs (AMD EPYC).", "r²SCAN relaxation (12 atoms, 224 k-points, 2 steps): 10 s on 16 vCPUs (AMD EPYC).", "r²SCAN DFPT electron–phonon coupling with its ground state, Boltzmann resistivity and Eliashberg equations (12 atoms, 324 k-points, 12-point q-mesh, 6,144-point fine k- and q-mesh): 2.5 h on 60 vCPUs (Intel Xeon).", "Together these used 152 vCPU-hours."]}}